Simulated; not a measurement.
{"formula": "Cs3KMg2Cl8", "space_group": "P-3m1", "property": "orbital make-up of the electronic states", "method": {"name": "r²SCAN+rVV10, with Löwdin's projections of the states", "program": "our DFT code", "known_error": "In our tests on 61 crystals, our DFT code and VASP agreed within 0.05 eV on a centre and 1 point on a share nine times in ten, but another choice of orbitals often changes a share by 10 to 60% of itself, and typically moves a centre by 0.1 eV, or by 0.3 for an early metal's d and 0.7 for a metal's p."}, "notes": ["Our DFT code projects the states on free atoms' orbitals, made orthogonal by Löwdin's method, and our own script averages over energy, so counts and shares are approximate.", "A shell's centre is the mean energy of the middle 80% of its filled states, over all its element's atoms, and its marks are the means around their 10% and 90% points. Its count includes its share of the bonds, so a formally empty shell has one too.", "Energies are from the valence-band top, and states are counted down to −17 eV. A shell may have gaps between its marks, so its centre is a mean and needn't be a level. Weight in a distant band can pull a mark far out, and the centre too.", "The shares of the highest filled and the lowest empty state are means over any states that are degenerate with them. Those within 0.3 eV can differ, since a flatter band nearby can outweigh that state.", "The empty d shell of Cs isn't projected on, so the other atoms' shares take in part of that weight.", "These states are calculated without spin–orbit coupling, which would split Cs 5p.", "The remaining notes are on the crystal's structure and ground state.", "The gap of a halide in r²SCAN+rVV10 is typically 25 to 35% too narrow, by our tests."], "caution": "Some of these results are doubtful; see the notes after them.", "values": {"filled_shells": {"Cs 5p": {"electrons_per_atom": 6.0, "centre_eV": -5.92, "lower_mark_eV": -6.1, "upper_mark_eV": -5.7}, "K 3p": {"electrons_per_atom": 6.0, "centre_eV": -10.9, "lower_mark_eV": -11.1, "upper_mark_eV": -10.8}, "Cl 3p": {"electrons_per_atom": 5.8, "centre_eV": -0.82, "lower_mark_eV": -1.8, "upper_mark_eV": -0.1}}, "shares_within_0.3_eV_of_the_valence_band_top_percent": {"Cl 3p": 99, "the rest": 1}, "shares_within_0.3_eV_of_the_conduction_band_bottom_percent": {"Cl 3p": 2, "the rest": 98}, "shares_of_the_highest_filled_state_percent": {"Cl 3p": 99, "the rest": 1}, "shares_of_the_lowest_empty_state_percent": {"Cl 3p": 1, "the rest": 99}}, "structure": {"cell": {"a": 7.461, "c": 9.711}, "sites": [["Cs", "1a", 0, 0, 0], ["Cs", "2d", "1/3", "2/3", 0.3779], ["K", "1b", 0, 0, 0.5], ["Mg", "2d", "1/3", "2/3", 0.8051], ["Cl", "2d", "1/3", "2/3", 0.0399], ["Cl", "6i", 0.1708, 0.8292, 0.7005]], "relaxed_in": "r²SCAN+rVV10", "starting_structure": "a calculated one from the Alexandria database"}, "ground_state": {"method": "r²SCAN+rVV10", "program": "our DFT code", "energy_above_hull_meV_per_atom": 62, "magnetic_order": "none"}, "notes_on_the_results": {"notes": ["The highest energy at which Cs 5p holds most of the states is −5.73 eV, and the next band begins 3.00 eV above that. The highest energy at which K 3p holds most of the states is −10.83 eV, and the next band begins 4.70 eV above that.", "The rest of the states lies in shells that aren't named, such as most elements' outer s, or in no orbital, as between the atoms. At the conduction-band bottom it is so large that the named shells are a poor description. Most metals' empty p shells aren't projected on, so their neighbours' counts and shares take in part of that weight."]}, "run_times": {"this_property": ["Our DFT code, r²SCAN+rVV10 single point with density of states (14 atoms, 48 k-points, 486-point k-mesh for the density of states): 30 s on 16 vCPUs (Intel Xeon)."]}}